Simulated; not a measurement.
{"formula": "BaZn2(PO4)2", "space_group": "P2_1/c", "property": "point defect", "of": {"defect": "N on O's site", "site": ["O", "4e", 0.226, 0.0799, 0.8042]}, "method": {"name": "HSE06 supercell at one k-point, with the atoms held where r²SCAN left them after a search in PBEsol, and corrected for its size", "program": "VASP 6.6.1, with our DFT code for the band gap and the permittivities, and pydefect 0.10.1 for the correction", "known_error": "Only two deep acceptors' levels were checked, which were 0.06 and 0.13 eV deeper than measured."}, "notes": ["Each charge's spin was chosen at a k-point that splits degenerate levels, and in PBEsol unless another came close there, so a higher one may be the true one. Only the nearest neighbours are listed, so longer bonds may be left out.", "The remaining notes are on the crystal's structure and ground state.", "The gap in r²SCAN is typically 20 to 30% too narrow, by our tests."], "caution": "Some of these results are doubtful; see the notes after them.", "values": {"host_band_gap_eV": 6.11, "stable_charges": [1, 0, -1], "transition_levels": [{"charges": "+1/0", "above_valence_band_eV": 0.97, "below_conduction_band_eV": 5.14}, {"charges": "0/-1", "above_valence_band_eV": 2.85, "below_conduction_band_eV": 3.26}]}, "structure": {"cell": {"a": 8.594, "b": 9.773, "c": 9.141, "beta": 91.41}, "sites": [["Ba", "4e", 0.2466, 0.0843, 0.1041], ["Zn", "4e", 0.085, 0.6814, 0.0586], ["Zn", "4e", 0.4271, 0.0745, 0.7102], ["P", "4e", 0.0578, 0.0888, 0.742], ["P", "4e", 0.4528, 0.7029, 0.0734], ["O", "4e", 0.0058, 0.0513, 0.3076], ["O", "4e", 0.045, 0.6328, 0.6294], ["O", "4e", 0.0521, 0.1921, 0.6159], ["O", "4e", 0.226, 0.0799, 0.8042], ["O", "4e", 0.297, 0.6528, 0.0096], ["O", "4e", 0.4216, 0.1933, 0.5443], ["O", "4e", 0.4446, 0.6462, 0.6237], ["O", "4e", 0.4947, 0.1111, 0.2962]], "relaxed_in": "r²SCAN", "starting_structure": "a measured one from the Crystallography Open Database"}, "ground_state": {"method": "r²SCAN", "program": "our DFT code", "energy_above_hull_meV_per_atom": 0, "magnetic_order": "none"}, "notes_on_the_results": {"notes": ["Charges from +1 to −1 were calculated, in a supercell of 104 atoms whose images lie 12.4 Å apart. There, at one mean-value k-point, away from Γ, VASP relaxed twelve defect structures with PBEsol, and then, with r²SCAN, the best at each charge that the defect held. A relaxation stops, often at its first step in the second functional, once it is predicted to gain under 4 meV more in the first or 8 meV in the second, and that gain is counted. One that runs out of steps may have up to 50 meV left. The size correction (after Kumagai and Oba) uses a static permittivity of 6.7 to 7.2 by axis. Of three sites it is on the one that is lowest at a charge of −1, by 0.03 and 0.27 eV in PBEsol. Its other charges were started only there, and on another site its levels may differ. Of the eight sites that O has, only three were calculated.", "VASP then ran HSE06 on three of the defect's structures and on the perfect cell, with the atoms held. Those are the states that were stable in r²SCAN or might become so, and the hybrid hasn't tested any other charge. The valence-band top is the perfect cell's highest level, moved by r²SCAN's step from its k-point to the true top, and the gap of 6.1 eV is HSE06's by our DFT code.", "As the Fermi level rises through the gap, the defect's charge goes from +1 to 0, then −1. (+1/0) lies 0.97 eV above the valence-band top and 5.14 eV below the conduction-band bottom. (0/−1) lies 2.85 eV above the valence-band top and 3.26 eV below the conduction-band bottom.", "Counting from the valence-band top, the study from r²SCAN's energies, in the same gap, has (+1/0) at 1.11 eV; (0/−1) at 2.89 eV.", "At a charge of −1, it has 1 P at 1.55 Å and 1 Zn at 1.86 Å, where O had 1 P at 1.54 Å and 1 Zn at 1.95 Å. At a charge of 0, with one unpaired electron and 80% of the atoms' spin on one N, it has 1 P at 1.63 Å and 1 Zn at 1.92 Å, where O had 1 P at 1.54 Å and 1 Zn at 1.95 Å. At a charge of +1, with two unpaired electrons and 74% of the atoms' spin on one N, it has 1 P at 1.68 Å and 1 Zn at 2.01 Å, where O had 1 P at 1.54 Å and 1 Zn at 1.95 Å.", "HSE06 often makes so wide a gap too narrow, by a few tenths of an eV or, in the widest, by over 2 eV, so levels may lie further from one edge or both than is given, and one just inside the true gap may be missed."]}, "run_times": {"this_property": ["Our DFT code, r²SCAN single point (52 atoms, 16 k-points): 14 s on 16 vCPUs (AMD EPYC).", "Our DFT code, HSE06 single point (52 atoms, 8 k-points): 2.9 min on 32 vCPUs (AMD EPYC).", "Our DFT code, r²SCAN single point with band energies (52 atoms, 36 k-points, bands at 4 k-points): 22 s on 16 vCPUs (AMD EPYC).", "Our DFT code, r²SCAN DFPT Γ-point phonons, permittivity and Born charges with their ground state (52 atoms, 16 k-points, further k-points of its own for the field's response): 4.6 min on 16 vCPUs (AMD EPYC).", "pydefect, finite-size charge corrections, 13 runs: 2 to 3 s each on 4 vCPUs (AMD EPYC), summing to 30 s.", "Its runs, timed or not, include those on the perfect crystal, and the semilocal search for the defect's structures."]}}